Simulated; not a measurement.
{"formula": "MnPd3Sb", "space_group": "P4/mmm", "property": "plasma frequency and Fermi velocity", "method": {"name": "r²SCAN", "program": "The DFT code and BoltzTraP2 26.3.1", "known_error": "In our tests on 28 metals, its plasma frequencies missed the measured ones by 13% in the median and were mostly too high, most of all in the magnets Fe and FeSn, at 1.7 and 2.6 times the measured."}, "notes": ["BoltzTraP2 interpolated the bands from 1377 irreducible k-points. The sums over the Fermi surface are at 300 K, without spin–orbit coupling. The plasma frequency is Drude's, unscreened. All electrons are taken to have one mean free path λ, which isn't calculated. Correlations that make electrons heavier are left out.", "These are the figures of the magnetic order that is given, and can change much with that order.", "The remaining notes are on the crystal's structure and ground state.", "r²SCAN can give a metal moments that are too large, or that the real one lacks, and can choose the wrong order."], "values": {"plasma_frequency_eV": 3.55, "rms_fermi_velocity_1e5_m_per_s": 3.45, "resistivity_times_mean_free_path_1e-16_ohm_m2": 16.8, "lowest_plasma_frequency_eV": 3.3, "highest_plasma_frequency_eV": 3.99, "resistivity_times_mean_free_path_along_best_axis_1e-16_ohm_m2": 14.1, "resistivity_times_mean_free_path_along_worst_axis_1e-16_ohm_m2": 18.6, "spin_polarisation_of_current_percent": 50}, "structure": {"cell": {"a": 5.732, "c": 7.595}, "sites": [["Mn", "1a", 0, 0, 0], ["Mn", "2e", 0, 0.5, 0.5], ["Pd", "1b", 0, 0, 0.5], ["Pd", "8r", 0.2485, 0.2485, 0.2468], ["Sb", "1d", 0.5, 0.5, 0.5], ["Sb", "2f", 0, 0.5, 0]], "relaxed_in": "r²SCAN", "starting_structure": "a calculated one from the Alexandria database"}, "ground_state": {"method": "r²SCAN", "program": "dft", "energy_above_hull_meV_per_atom": 88, "magnetic_order": "ferromagnetic"}, "notes_on_the_results": {"notes": ["The plasma frequency is 3.30 eV in the ab plane and 3.99 along c, with a root mean square of 3.55.", "The resistivity times λ is 18.6 × 10⁻¹⁶ Ω m² in the ab plane and 14.1 along c, with a harmonic mean of 16.8.", "The mean plasma frequency is 3.07 eV for the majority spin and 1.77 eV for the minority spin, which add in squares. In these sums the two spins have 0.27 and 0.40 states per eV and atom, with root-mean-square velocities of 4.71 and 2.23 × 10⁵ m/s. With one relaxation time, the current's spin polarisation is 50%, in favour of the majority spin."]}, "run_times": {"this_property": ["r²SCAN single point with band energies, 18 runs (15 atoms, 392 k-points, spin-polarised): from 35 s (bands at 40 k-points) to 92 s (bands at 160 k-points) on 16 vCPUs (Intel Xeon), summing to 21 min.", "BoltzTraP2, band interpolation and Boltzmann transport, 5 runs (15 atoms, 13 bands): from 5 s (40 irreducible k-points) to 15 s (1,377 irreducible k-points) on 4 vCPUs (AMD EPYC), summing to 36 s.", "Together these used 5.6 vCPU-hours."]}}